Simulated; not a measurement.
{"formula": "Sc4AsSe4", "space_group": "I4/m", "property": "plasma frequency and Fermi velocity", "method": {"name": "r²SCAN", "program": "The DFT code and BoltzTraP2 26.3.1", "known_error": "In our tests on 28 metals, its plasma frequencies missed the measured ones by 13% in the median and were mostly too high, most of all in the magnets Fe and FeSn, at 1.7 and 2.6 times the measured."}, "notes": ["BoltzTraP2 interpolated the bands from 395 irreducible k-points. The sums over the Fermi surface are at 300 K, without spin–orbit coupling. The plasma frequency is Drude's, unscreened. All electrons are taken to have one mean free path λ, which isn't calculated. Correlations that make electrons heavier are left out."], "structure": {"cell": {"a": 8.592, "c": 5.477}, "sites": [["Sc", "8h", 0.0975, 0.2881, 0], ["As", "2a", 0, 0, 0], ["Se", "8h", 0.1968, 0.5989, 0]], "relaxed_in": "r²SCAN", "starting_structure": "a calculated one from the Alexandria database"}, "values": {"plasma_frequency_eV": 2.82, "rms_fermi_velocity_1e5_m_per_s": 4.76, "resistivity_times_mean_free_path_1e-16_ohm_m2": 30.2, "lowest_plasma_frequency_eV": 2.78, "highest_plasma_frequency_eV": 2.89, "resistivity_times_mean_free_path_along_best_axis_1e-16_ohm_m2": 29.3, "resistivity_times_mean_free_path_along_worst_axis_1e-16_ohm_m2": 30.6}, "ground_state": {"method": "r²SCAN", "program": "dft", "energy_above_hull_meV_per_atom": 78, "magnetic_order": "none"}, "notes_on_the_results": {"notes": ["The plasma frequency is 2.78 eV in the ab plane and 2.89 along c, with a root mean square of 2.82. On their own k-mesh, these sums have 0.30 states per eV and atom at the Fermi level.", "The resistivity times λ is 30.6 × 10⁻¹⁶ Ω m² in the ab plane and 29.3 along c, with a harmonic mean of 30.2."]}, "run_times": {"this_property": ["r²SCAN single point with band energies (9 atoms, 256 k-points, bands at 56 k-points): 21 s on 4 vCPUs (AMD EPYC).", "r²SCAN single point with band energies, 4 runs (9 atoms, 256 k-points): from 13 s (bands at 168 k-points) to 18 s (bands at 320 k-points) on 16 vCPUs (AMD EPYC), summing to 64 s.", "BoltzTraP2, band interpolation and Boltzmann transport, 3 runs (9 atoms, 3 bands): from 4 s (56 irreducible k-points) to 4 s (395 irreducible k-points) on 4 vCPUs (AMD EPYC), summing to 12 s.", "Together these used 19 vCPU-minutes."]}}